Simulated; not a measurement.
{"formula": "PuPt3", "space_group": "Pm-3m", "property": "magnetic ground state among collinear orders", "method": {"name": "r²SCAN", "program": "dft", "known_error": "On compounds of Ce, Yb and the actinides in our tests, it told rightly whether a magnet has a net moment or is an antiferromagnet in 29 of 41, and gave moments to 30 of 43 that have no magnetic order."}, "notes": ["The moments are spins alone, and a site's is that within a sphere whose radius is about 0.4 of its atom's shortest bond.", "The values with spin–orbit coupling rest on a further run, with no atom moved and the spins started along c. All the others leave it out.", "The polarisation is averaged over about 0.1 eV.", "A partly filled 5f shell has several states in r²SCAN, and a calculation can end in one that is up to 0.1 eV per atom above the lowest, with another gap and another ranking of the magnetic orders. In our tests, r²SCAN's volumes for metals with moments on plutonium ran from 6% too small to 10% too large.", "The moments on plutonium are the spins alone, without the orbital moment, which opposes the spin and is usually as large or larger. The real moments on plutonium, and their order, may be quite different, and in many such metals they vanish. With five 5f electrons plutonium's real moment is about 1 μB at most, and with six it is zero, so a larger spin here doesn't mean a larger real moment.", "The fillings of the 5f orbitals in these states weren't compared, so some of the difference between them may not be a coupling of the spins.", "DFT can miss strong correlation in the 5f bands of plutonium, so the real states at the Fermi level may be quite different.", "r²SCAN can give a metal moments that are too large, or that the real one lacks, and can choose the wrong order."], "caution": "Some of these results are doubtful; see the notes after them.", "values": {"magnetic_order": "ferromagnetic", "kind_of_order_is_decided_in_this_method": true, "net_moment_μB_per_formula_unit": 4.35, "magnetisation_T": 0.72, "site_moments_μB": {"Pu": 4.34, "Pt": -0.07}, "spin_polarisation_at_fermi_level_percent": 91, "with_spin_orbit": {"sizes_of_spin_moments_μB": {"Pu": 4.01}, "net_spin_moment_μB_per_formula_unit": 4.22}, "without_it_on_the_same_k_points": {"sizes_of_spin_moments_μB": {"Pu": 4.34}, "net_spin_moment_μB_per_formula_unit": 4.33}, "list_of_orders": [{"order": "parallel spins", "energy_meV_per_magnetic_atom": 0}, {"order": "spins opposed in 2/3 of the Pu–Pu pairs at 4.15 Å", "energy_meV_per_magnetic_atom": 141}, {"order": "spins opposed in 1/3 of the Pu–Pu pairs at 4.15 Å", "energy_meV_per_magnetic_atom": 148}, {"order": "spins opposed in 1/6 of the Pu–Pu pairs at 4.15 Å", "energy_meV_per_magnetic_atom": 166}, {"order": "spins opposed in all of the Pu–Pu pairs at 4.15 Å", "energy_meV_per_magnetic_atom": 354}]}, "structure": {"cell": {"a": 4.139}, "sites": [["Pu", "1a", 0, 0, 0], ["Pt", "3c", 0, 0.5, 0.5]], "relaxed_in": "r²SCAN", "starting_structure": "a measured one from the Crystallography Open Database"}, "measured": ["The measured magnetic order is antiferromagnetic, down to 2 K, by magnetic susceptibility and resistivity (Harvey et al., Physical Review B, 1973).", "A real order can be non-collinear, or repeat over a longer distance than any of the few arrangements that are calculated."], "ground_state": {"method": "r²SCAN", "program": "dft", "energy_above_hull_meV_per_atom": 0}, "notes_on_the_results": {"notes": ["By their coarse meshes of k-points, the list's energies can be several meV off.", "Learned potentials relaxed some other structures of this formula and put them higher, and DFT didn't calculate them, so one may still be lower.", "This is the lowest state found from five collinear starts. The list's distances and energies, per Pu, are from rougher runs with fewer k-points, on the structure relaxed from parallel spins. With the two compared states relaxed and with the full k-points, the best other state lies 141 meV per Pu higher."]}}